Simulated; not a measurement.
{"formula": "Sr2ZnPoO6", "space_group": "C2/m", "property": "spin–orbit splittings at the band edges", "method": {"name": "r²SCAN with spin–orbit coupling", "program": "dft", "known_error": "In our tests on 11 semiconductors with no atom heavier than tellurium, r²SCAN's split-off energies were typically 5% under the measured ones (in Carrier and Wei, arXiv:cond-mat/0403409), while its gaps are usually too narrow, and its spin splittings have had only one test against measurement (Sakano et al., arXiv:1205.3005)."}, "notes": ["The bands, and so the gap, were made self-consistent with spin–orbit coupling, with no atom moved.", "The crystal has an inversion, which with time reversal keeps every level twofold, so no band's spins are split.", "The remaining notes are on the crystal's structure and ground state.", "Nearly all the compounds of Po from which the hull is built are copies of like elements' compounds, so a missing competing phase is likelier than usual.", "The gap of an oxide of Zn, Cd, In or tetravalent Sn in r²SCAN is often half the real one."], "values": {"r²SCAN_gap_without_the_coupling_eV": 0.85, "r²SCAN_gap_with_the_coupling_eV": 0.87, "valence_top_at": "Γ", "conduction_bottom_at": "Γ", "valence_spin_splitting_meV": 0, "valence_spin_splitting_coefficient_α_eV_Å": 0, "conduction_spin_splitting_meV": 0, "conduction_spin_splitting_coefficient_α_eV_Å": 0}, "structure": {"cell": {"a": 9.93, "b": 5.724, "c": 5.8, "beta": 125.64}, "sites": [["Sr", "4i", 0.2508, 0, 0.7436], ["Zn", "2a", 0, 0, 0], ["Po", "2d", 0, 0.5, 0.5], ["O", "4i", 0.2524, 0, 0.1775], ["O", "8j", 0.0412, 0.251, 0.2953]], "relaxed_in": "r²SCAN", "starting_structure": "a guess, made by putting other elements into another crystal's structure, with its cell estimated from like compounds, by learned potentials and a fit to DFT's volumes"}, "ground_state": {"method": "r²SCAN", "program": "dft", "energy_above_hull_meV_per_atom": 0, "magnetic_order": "none"}, "notes_on_the_results": {"notes": ["Without the coupling, neither edge is a threefold level that lies clear of the other bands, so no split-off energy is given."]}, "run_times": {"this_property": ["r²SCAN+SOC single point with band energies (10 atoms, 5×5×5 k-mesh, with a search for the band edges over many further k-points): 86 s on 16 vCPUs (Intel Xeon)."]}}